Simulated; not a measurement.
{"series": "Sb in place of Si at the interfaces of NiSi (MnP type)", "what_changes": "the other material or the faces that meet", "about": "These values are gathered from the members' own records, and the series may have further members that aren't given here. A pair of members is compared in the methods that have both. The methods disagree on it if two put it in opposite orders, each by more than any stated margin, and it's otherwise too close to tell if one is within that margin. Signs are counted likewise. A percentage is null where the mean size is within the margin. Agreement between methods doesn't show that they're right.", "quantities": [{"quantity": "segregation energy, in eV: the guest's lowest form at the interface less its lowest in the bulk, so negative where it's bound", "methods_and_checks": [{"for": ["coincidence interface of Pnma NiSi(010) with two sheets of graphene"], "about": "r²SCAN+rVV10 relaxations, from a learned potential's search, with the other methods as single points on those structures, scaled to their own lattices. They're at 0 K, with one guest in a small periodic cell. A guest is kept to its named sort of site, in the bulk too, though it may prefer another. In our tests on 6 cases at interfaces, twice the area moved the lowest segregation energy by 0.04 eV on average (8% of the mean size, and at most 0.11 eV), and the change in the work of separation by 0.07 eV on average (8% of the mean size, and at most 0.18 eV). Harder searches on other potentials found a form over 0.05 eV lower, in the bulk or at the interface, in none of 20 random cases, and on the faces in 4 of 20. None of those tests had a compound wire or SiO2. Too few measurements could be compared to pass or fail our segregation energies at interfaces. Against the only one, a loosely measured enthalpy at Al's interface with Al₂O₃, r²SCAN bound the guest too weakly, by 57% of the measured size."}, {"for": ["coincidence interface of Pnma NiSi(010) with Ta-terminated WC-type TaN(0001)"], "about": "r²SCAN relaxations, from a learned potential's search, with the other methods as single points on those structures, scaled to their own lattices. They're at 0 K, with one guest in a small periodic cell. A guest is kept to its named sort of site, in the bulk too, though it may prefer another. In our tests on 6 cases at interfaces, twice the area moved the lowest segregation energy by 0.04 eV on average (8% of the mean size, and at most 0.11 eV), and the change in the work of separation by 0.07 eV on average (8% of the mean size, and at most 0.18 eV). Harder searches on other potentials found a form over 0.05 eV lower, in the bulk or at the interface, in none of 20 random cases, and on the faces in 4 of 20. None of those tests had a compound wire or SiO2. Too few measurements could be compared to pass or fail our segregation energies at interfaces. Against the only one, a loosely measured enthalpy at Al's interface with Al₂O₃, r²SCAN bound the guest too weakly, by 57% of the measured size."}], "members": [{"member": "coincidence interface of Pnma NiSi(010) with two sheets of graphene", "r²SCAN+rVV10": -2.27, "rev-vdW-DF2": -2.13, "RPBE+D4": -2.4}, {"member": "coincidence interface of Pnma NiSi(010) with Ta-terminated WC-type TaN(0001)", "note": "The clean interface already has Si near a site of the crystal's Ni (1.1 Å from the plane). Sites here are named by their atoms in the clean cell. So a guest or vacancy in such an atom's place is really on the other sublattice, and its binding includes that antisite's removal, while the other element in its place restores the crystal's order.", "r²SCAN": -0.42, "PBEsol": -0.44, "RPBE": -0.44}]}, {"quantity": "change in the ideal work of separation, in eV for each guest, when the interface is parted into two free faces, with the guest on the face of the wire", "methods_and_checks": [{"for": ["coincidence interface of Pnma NiSi(010) with two sheets of graphene"], "about": "r²SCAN+rVV10 relaxations, from a learned potential's search, with the other methods as single points on those structures, scaled to their own lattices. They're at 0 K, with one guest in a small periodic cell. A guest is kept to its named sort of site, in the bulk too, though it may prefer another. In our tests on 6 cases at interfaces, twice the area moved the lowest segregation energy by 0.04 eV on average (8% of the mean size, and at most 0.11 eV), and the change in the work of separation by 0.07 eV on average (8% of the mean size, and at most 0.18 eV). Harder searches on other potentials found a form over 0.05 eV lower, in the bulk or at the interface, in none of 20 random cases, and on the faces in 4 of 20. None of those tests had a compound wire or SiO2. This sort missed its lab check, of the sign of a guest's effect on adhesion. With the guest in the lowest form that counted on either face, r²SCAN (in some cases r²SCAN+rVV10) had the right sign in 12 of 13 cases where it lowers a measured adhesion, and in 6 of 11 where it raises one (3 of 11 before we found values on oxides' faces unsound, and stopped counting them). With the guest kept on the wire's face those were 9 of 13 and 9 of 11. Most of the measurements are loose, and a bare face can be far more reactive than a real one."}, {"for": ["coincidence interface of Pnma NiSi(010) with Ta-terminated WC-type TaN(0001)"], "about": "r²SCAN relaxations, from a learned potential's search, with the other methods as single points on those structures, scaled to their own lattices. They're at 0 K, with one guest in a small periodic cell. A guest is kept to its named sort of site, in the bulk too, though it may prefer another. In our tests on 6 cases at interfaces, twice the area moved the lowest segregation energy by 0.04 eV on average (8% of the mean size, and at most 0.11 eV), and the change in the work of separation by 0.07 eV on average (8% of the mean size, and at most 0.18 eV). Harder searches on other potentials found a form over 0.05 eV lower, in the bulk or at the interface, in none of 20 random cases, and on the faces in 4 of 20. None of those tests had a compound wire or SiO2. This sort missed its lab check, of the sign of a guest's effect on adhesion. With the guest in the lowest form that counted on either face, r²SCAN (in some cases r²SCAN+rVV10) had the right sign in 12 of 13 cases where it lowers a measured adhesion, and in 6 of 11 where it raises one (3 of 11 before we found values on oxides' faces unsound, and stopped counting them). With the guest kept on the wire's face those were 9 of 13 and 9 of 11. Most of the measurements are loose, and a bare face can be far more reactive than a real one."}], "members": [{"member": "coincidence interface of Pnma NiSi(010) with two sheets of graphene", "r²SCAN+rVV10": -0.15, "rev-vdW-DF2": -0.12, "RPBE+D4": -0.01}, {"member": "coincidence interface of Pnma NiSi(010) with Ta-terminated WC-type TaN(0001)", "note": "In r²SCAN, on the faces, the cell without the guest is magnetic, which may be an artefact. The clean NiSi parts more easily within itself, so this isn't where the joint would break, and its own atoms may also gain by staying on the other face. The clean interface already has Si near a site of the crystal's Ni (1.1 Å from the plane). Sites here are named by their atoms in the clean cell. So a guest or vacancy in such an atom's place is really on the other sublattice, and its binding includes that antisite's removal, while the other element in its place restores the crystal's order.", "r²SCAN": -1.81, "PBEsol": -1.62, "RPBE": -1.58}]}]}